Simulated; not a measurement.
{"formula": "PtN2S2", "space_group": "C2/m", "property": "electric field gradients and quadrupole couplings", "method": {"name": "r²SCAN+rVV10", "program": "dft", "known_error": "In our tests on 74 crystals, 83 quadrupole couplings of various elements lay typically 10% from the measured ones, and within 25% four times in five, though small ones can be far off."}, "notes": ["The gradients are for atoms at rest. Vzz is the tensor's principal value of largest size. A coupling is the size of eQVzz/h, for the isotope's tabulated quadrupole moment Q (Stone, IAEA, INDC(NDS)-0833, 2021).", "Spin–orbit coupling is left out, which can move the gradients at and beside Pt. In our tests it moved some heavy elements' by next to nothing, and Bi's in Bi₂Se₃ by over half.", "The remaining notes are on the crystal's structure and ground state.", "The gap in r²SCAN+rVV10 is typically 20 to 30% too narrow, by our tests."], "structure": {"cell": {"a": 6.117, "b": 3.528, "c": 9.237, "beta": 95.18}, "sites": [["Pt", "2a", 0, 0, 0], ["N", "4i", 0.0416, 0, 0.45], ["S", "4i", 0.3149, 0, 0.8651]], "relaxed_in": "r²SCAN+rVV10", "starting_structure": "a calculated one from the Alexandria database"}, "values": {"sites": {"Pt": {"Vzz_1e21_V_per_m2": null}, "N": {"Vzz_1e21_V_per_m2": -11.5, "asymmetry": 0.01, "Vzz_axis": "towards a neighbouring N", "isotope": "14N", "quadrupole_coupling_size_MHz": 5.67, "highest_NQR_line_MHz": 4.26}, "S": {"Vzz_1e21_V_per_m2": -6.47, "asymmetry": 0.01, "isotope": "33S", "quadrupole_coupling_size_MHz": 10.9, "highest_NQR_line_MHz": 5.43}}}, "ground_state": {"method": "r²SCAN+rVV10", "program": "dft", "energy_above_hull_meV_per_atom": 20, "magnetic_order": "none"}, "notes_on_the_results": {"notes": ["In 10²¹ V/m², Vzz comes out as +8.78 (asymmetry 0.02) at Pt. That isn't given as a value, since it's what is left of large parts that cancel, on which our codes have disagreed.", "By Löwdin's projections, N's p orbital along the axis of Vzz holds 1.36 electrons, and the two across it 0.99 each on average. These counts move charge from anions to cations, so they compare only between sites with like neighbours, and to about 0.03 electron. In our tests such counts followed large changes of a gradient, but not always those of about 10%."]}, "run_times": {"this_property": ["r²SCAN+rVV10 single point with electric field gradients (5 atoms, 384 k-points): 10 s on 4 vCPUs (AMD EPYC).", "r²SCAN+rVV10 single point (5 atoms, 384 k-points): 20 s on 4 vCPUs (AMD EPYC).", "Together these used 2.0 vCPU-minutes."]}}